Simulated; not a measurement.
{"formula": "HgCd2NpO6", "space_group": "R3", "property": "magnetic ground state among collinear orders", "method": {"name": "r²SCAN", "program": "dft", "known_error": "On compounds of Ce, Yb and the actinides in our tests, it told rightly whether a magnet has a net moment or is an antiferromagnet in 29 of 41, and gave moments to 30 of 43 that have no magnetic order."}, "notes": ["The moments are spins alone, and a site's is that within a sphere whose radius is about 0.4 of its atom's shortest bond.", "A label such as O1 counts that element's sites, in the structure's order.", "The values with spin–orbit coupling rest on a further run, with no atom moved and the spins started along c. All the others leave it out. A small change in an actinide's spin doesn't show that the coupling matters little.", "A partly filled 5f shell has several states in r²SCAN, and a calculation can end in one that is up to 0.1 eV per atom above the lowest, with another gap and another ranking of the magnetic orders.", "The moments on neptunium are the spins alone, without the orbital moment, which opposes the spin and is usually as large or larger. The real moments on neptunium, and their order, may be quite different, or they may vanish.", "r²SCAN puts the filled 5f levels of neptunium too high and the empty ones too low, so the real gap may be much wider than r²SCAN's, as it was by 1.5 to 2 eV in our tests of three dioxides.", "With spin–orbit coupling a gap in r²SCAN is usually too narrow, so it needn't be nearer the real one than the gap without."], "caution": "Some of these results are doubtful; see the notes after them.", "structure": {"cell": {"a": 5.717, "c": 15.08}, "sites": [["Hg", "3a", 0, 0, 0], ["Cd", "3a", 0, 0, 0.2148], ["Cd", "3a", 0, 0, 0.7253], ["Np", "3a", 0, 0, 0.5118], ["O", "9b", 0.0068, 0.721, 0.599], ["O", "9b", 0.0378, 0.3415, 0.1076]], "relaxed_in": "r²SCAN", "starting_structure": "a calculated one from the Alexandria database"}, "values": {"magnetic_order": "antiferromagnetic", "kind_of_order_is_decided_in_this_method": true, "net_moment_μB_per_formula_unit": 0.0, "site_moments_μB": {"Np": [1.05, -1.05], "O1": [0.04, -0.04], "O2": [0.04, -0.04]}, "with_spin_orbit": {"sizes_of_spin_moments_μB": {"Np": 0.98}}, "without_it_on_the_same_k_points": {"sizes_of_spin_moments_μB": {"Np": 1.05}}, "list_of_orders": [{"order": "spins opposed in none of the Np–Np pairs at 5.72 Å and all at 6.01 Å", "energy_meV_per_magnetic_atom": -0.9}, {"order": "the ground state's order (spins opposed in 2/3 of the Np–Np pairs at 5.72 Å and 2/3 at 6.01 Å)", "energy_meV_per_magnetic_atom": -0.9}, {"order": "spins opposed in 2/3 of the Np–Np pairs at 5.72 Å and 1/3 at 6.01 Å", "energy_meV_per_magnetic_atom": -0.4}, {"order": "parallel spins", "energy_meV_per_magnetic_atom": 0}]}, "ground_state": {"method": "r²SCAN", "program": "dft", "energy_above_hull_meV_per_atom": 68}, "notes_on_the_results": {"notes": ["By their coarse meshes of k-points, the list's energies can be several meV off.", "The lowest orders that were compared lie within 1 meV per magnetic atom of each other, so in this method the crystal would order only below about 10 K, if at all, unless other pairs of spins couple more strongly.", "Spins are opposed in 2/3 of the Np–Np pairs at 5.72 Å and in 2/3 at 6.01 Å. The spins form alternating (012) layers, 4.1 Å apart.", "This is the lowest state found from five collinear starts. The list's distances and energies, per Np, are from rougher runs with fewer k-points, on the structure relaxed from parallel spins. With the full k-points, and relaxed only where that promised a gain, this state lies 0.9 meV per Np below parallel spins. Relaxing this order promised next to no gain, so its structure is the one to which the parallel start relaxed. The list leaves out the state without moments, which lies at +661."]}}